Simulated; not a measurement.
{"formula": "Sc2RuGe2", "space_group": "Immm", "property": "relaxed structure and formation energy", "method": {"name": "r²SCAN", "program": "dft", "known_error": "On alloys and other crystals with few anions or none in our tests, it missed measured formation enthalpies by 0.05 eV per atom and volumes by 1.5% on average. Its competing phases and elements may have used any of our builds. Put on one zero, their energies agreed within 0.13 meV per atom in nine of ten, but about one magnetic run in fifty ended in another state."}, "notes": ["A learned potential took the relaxation's first steps, and DFT finished it. No distortion of lower symmetry was looked for, except any that an order of spins or orbitals brings, so the crystal may be unstable against one.", "The hull is built from a list of measured and predicted phases of these elements, in the same method. Most of those were relaxed by a learned potential and then loosely by DFT, which in a few left the potential's cell as it was.", "In our tests the cohesive energies of 22 transition metals missed by 0.4 eV per atom on average, and a compound carries its elements' errors in proportion.", "The states at the Fermi level are averaged over about 0.1 eV.", "The formation energy is relative to hcp Sc (ferromagnetic in r²SCAN, unlike the real metal; the moments lower that metal by about 40 meV per Sc atom), hcp Ru and diamond Ge."], "values": {"formation_energy_eV_per_atom": -0.777, "energy_above_hull_meV_per_atom": 91, "cohesive_energy_eV_per_atom": 5.2, "band_gap_eV": 0.0, "states_at_fermi_level_per_eV_per_atom": 0.48, "unenhanced_sommerfeld_coefficient_mJ_per_K2_per_mol_of_atoms": 1.12, "density_g_per_cm3": 6.33, "volume_Å3_per_atom": 17.65, "magnetic_order": "none", "dimensions_of_bonding": 3, "is_polar": false, "nearest_neighbours_Å": {"Ge–Ge": 2.47, "Ru–Ge": 2.47, "Sc–Ge": 2.8}, "neighbours": {"Sc": "6 Ge (2 at 2.80 and 4 at 2.91 Å), 4 Ru (2 at 3.12 and 2 at 3.19 Å) and 5 Sc (4 at 3.42 and 1 at 3.43 Å)", "Ru": "4 Ge at 2.47 Å and 8 Sc (4 at 3.12 and 4 at 3.19 Å) [icosahedron]", "Ge": "2 Ge at 2.47 and 2.91 Å, 2 Ru at 2.47 Å and 6 Sc (2 at 2.80 and 4 at 2.91 Å)"}, "shortest_distances_of_other_pairs_Å": {"Ru–Ru": 4.0}, "lowest_mixture_of_other_formulas": [{"formula": "ScRuGe", "space_group": "P-62m", "share_of_atoms": 0.6, "formation_energy_eV_per_atom": -0.849, "structure_is_from": "the Materials Project"}, {"formula": "ScGe", "space_group": "Cmcm", "share_of_atoms": 0.4, "formation_energy_eV_per_atom": -0.895, "structure_is_from": "the Materials Project"}], "energy_above_that_mixture_meV_per_atom": 91}, "structure": {"cell": {"a": 3.997, "b": 5.379, "c": 8.211}, "sites": [["Sc", "4i", 0, 0, 0.2914], ["Ru", "2b", 0, 0.5, 0.5], ["Ge", "4g", 0, 0.2708, 0]], "relaxed_in": "r²SCAN", "before_relaxation": {"source": "a calculated one from the Alexandria database", "space_group": "Immm", "cell": {"a": 4.011, "b": 5.448, "c": 8.202}, "sites": [["Sc", "4i", 0, 0, 0.2911], ["Ru", "2b", 0, 0.5, 0.5], ["Ge", "4g", 0, 0.271, 0]]}}, "notes_on_the_results": {"notes": ["Another structure of this formula, one from Alexandria in space group P4/mbm, lies 71 meV per atom below the crystal. That structure has a formation energy of −0.847 eV per atom and 17.2 Å³ per atom, and is listed with 10 atoms in its primitive cell. On its own mesh of k-points, that structure's gap is zero in r²SCAN.", "No lower state came from starting with parallel or opposed spins."]}, "run_times": {"relaxation_and_ground_state": ["The learned potential PET-MAD, first guess at the structure, which DFT may not use (5 atoms): 11 s on 4 vCPUs (AMD EPYC).", "r²SCAN single point, 9 runs: from 10 s (5 atoms, 432 k-points, light settings) to 30 s (10 atoms, 216 k-points, spin-polarised, light settings) on 4 vCPUs (Intel Xeon), summing to 3.0 min.", "r²SCAN single point, 2 runs (10 atoms, 216 k-points, spin-polarised, light settings): 15 to 20 s each on 16 vCPUs (Intel Xeon).", "r²SCAN relaxation (5 atoms, 576 k-points, 6 steps): 30 s on 4 vCPUs (Intel Xeon).", "r²SCAN single point with band energies (5 atoms, 576 k-points, bands at 356 k-points): 24 s on 4 vCPUs (Intel Xeon).", "Together these used 26 vCPU-minutes."]}}